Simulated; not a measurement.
{"formula": "K2VS2F", "space_group": "P-3m1", "property": "Bader charges", "method": {"name": "r²SCAN, with Bader's analysis of the density", "program": "our DFT code", "known_error": "In our tests on over 100 crystals, our DFT code's and VASP's mean charges of an element differed by 0.01 e in the median, and by about 0.3 e at most, in perchlorates, where our DFT code's match a calculation with all the electrons."}, "notes": ["Sites are numbered by element in the order of the structure's list, and are given only where an element's atoms differ by 0.05 e or more.", "A Bader charge is not an oxidation state: in a salt it's usually smaller, and in an alloy it also counts how the atoms share the space.", "Our own script averages the atoms' charges, and gives any maximum of the density on a bond between two like atoms of a non-metal or metalloid to those atoms.", "The remaining notes are on the crystal's structure and ground state.", "r²SCAN can choose the wrong magnetic order, or give one to a crystal that really has none."], "caution": "The crystal's structure or ground state is in some doubt; see the notes after the results.", "values": {"mean_charges_e": {"K": 0.83, "V": 1.57, "S": -1.18, "F": -0.87}, "charges_of_unlike_sites_e": {"K1": 0.87, "K2": 0.79, "K3": 0.83}, "mean_basin_volumes_Å3": {"K": 19.5, "V": 10.2, "S": 26.9, "F": 17.7}}, "structure": {"cell": {"a": 3.693, "c": 20.429}, "sites": [["K", "1a", 0, 0, 0], ["K", "1b", 0, 0, 0.5], ["K", "2d", "1/3", "2/3", 0.1534], ["V", "2d", "1/3", "2/3", 0.6733], ["S", "2c", 0, 0, 0.2637], ["S", "2d", "1/3", "2/3", 0.3896], ["F", "2d", "1/3", "2/3", 0.9234]], "relaxed_in": "r²SCAN", "starting_structure": "a calculated one, made by putting other elements into a structure from the Materials Project or the Crystallography Open Database and relaxing it with the learned potential PET-OMat"}, "ground_state": {"method": "r²SCAN", "program": "our DFT code", "energy_above_hull_meV_per_atom": 34, "magnetic_order": "ferromagnetic", "kind_of_order_is_decided_in_this_method": false}, "notes_on_the_results": {"notes": ["The remaining notes are on the crystal's structure and ground state.", "The magnetic order is undecided, since the lowest states are too close to rank with confidence.", "A distortion to a lower symmetry strains the crystal by up to 2.4% and shifts atoms by up to 0.02 Å, which is averaged out in the structure that is given.", "Without a U, the gap in r²SCAN of a compound with moments on an open d shell can be several times too narrow."]}, "run_times": {"this_property": ["Our DFT code, r²SCAN single point with Bader charges (48 atoms, 72 k-points, spin-polarised): 5.4 min on 16 vCPUs (Intel Xeon)."]}}